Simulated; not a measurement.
{"formula": "SrCo3(P2O7)2", "space_group": "P2_1/c", "property": "refractive index and optical absorption", "method": {"name": "r²SCAN+U by independent particles, moved to HSE06's gap, without excitons, local fields, phonons or spin–orbit coupling", "program": "dft", "known_error": "We have no test on magnets, and in our tests on 54 other crystals with direct gaps over 1.2 eV, it missed the refractive index measured below the gap by 3% on average."}, "notes": ["In a magnet one shift for all transitions is crude, and those within an ion's own shell, which colour many such crystals, are missing.", "The onsets share the error of HSE06's gap. In our tests on 44 magnetic insulators of 3d metals, HSE06 missed the measured gap, mostly an edge of absorption, by 0.7 eV on average, and was usually too wide.", "Coordinates of k are in the reciprocal axes of the conventional cell.", "The remaining notes are on the crystal's structure and ground state.", "In our tests on oxides, the gap in r²SCAN with a U missed measured ones by 0.5 eV on average, and was about as often too wide as too narrow.", "r²SCAN+U can choose the wrong magnetic order, or give one to a crystal that really has none."], "values": {"refractive_index_at_long_wavelengths": 1.69, "electronic_permittivity": 2.86, "refractive_index_at_589_nm": 1.71, "refractive_index_at_589_nm_by_polarisation": {"along b": 1.7, "at 35° from a": 1.7, "at 13° from c": 1.72}, "birefringence_at_long_wavelengths": 0.021, "birefringence_at_589_nm": 0.023, "abbe_number": 65, "onset_of_direct_absorption_at_1_per_μm_eV": 4.89, "onset_above_band_gap_eV": 0.09, "onset_of_direct_absorption_at_10_per_μm_eV": 6.89, "direct_absorption_at_589_nm_per_μm": 0, "efficiency_of_an_ideal_solar_cell_0.5_μm_thick_by_direct_absorption_percent": 0.0}, "structure": {"cell": {"a": 7.483, "b": 7.739, "c": 9.539, "beta": 112.11}, "sites": [["Sr", "2a", 0, 0, 0], ["Co", "2b", 0.5, 0, 0], ["Co", "4e", 0.3137, 0.1257, 0.4731], ["P", "4e", 0.1037, 0.0571, 0.7022], ["P", "4e", 0.3889, 0.704, 0.1941], ["O", "4e", 0.098, 0.5164, 0.8051], ["O", "4e", 0.122, 0.1784, 0.5843], ["O", "4e", 0.1832, 0.629, 0.179], ["O", "4e", 0.2295, 0.1161, 0.8642], ["O", "4e", 0.3438, 0.6242, 0.6125], ["O", "4e", 0.4735, 0.5776, 0.1134], ["O", "4e", 0.5003, 0.711, 0.3646]], "relaxed_in": "r²SCAN+U (U = 2.3 eV on Co)", "starting_structure": "a measured one from the Crystallography Open Database"}, "ground_state": {"method": "r²SCAN+U", "program": "dft", "energy_above_hull_meV_per_atom": 0, "magnetic_order": "antiferromagnetic"}, "notes_on_the_results": {"notes": ["Every transition is moved up by 1.18 eV, which makes the least direct gap 4.80 eV, as in HSE06. That is also its band gap.", "The transition across r²SCAN+U's least direct gap, at the zone-boundary point k = (0.5, 0, 0), is forbidden or nearly so: its Kane energy 2|p|²/m is under 0.01 eV. No transition at that point up to 3.0 eV higher has a mean Kane energy of 1 eV.", "Some polarisation reaches 1 per μm at 4.86 eV, and at 5.11 eV all of them do, a spread of 0.25 eV. The first polarisation lies at 17° from c and the last along b, 90° apart. In between, the strongest absorption falls back to 0.39 per μm, at 5.00 eV."]}, "run_times": {"this_property": ["HSE06 single point with band energies (44 atoms, 12 k-points, bands at 6 k-points, spin-polarised): 2.7 min on 16 vCPUs (AMD EPYC).", "r²SCAN+U single point with independent-particle optics, 2 runs (44 atoms, 80 k-points, spin-polarised): 4.4 min (1 k-point for the optics, 111 empty bands) and 57 min (157 empty bands) on 16 vCPUs.", "Together these used 17 vCPU-hours."]}}